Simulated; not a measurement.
{"formula": "K2Na2W3MoO12", "space_group": "Amm2", "property": "Bader charges", "method": {"name": "r²SCAN+U (U = 3 eV on W and 2.7 eV on Mo), with Bader's analysis of the density", "program": "our DFT code", "known_error": "In our tests on over 100 crystals, our DFT code's and VASP's mean charges of an element differed by 0.01 e in the median, and by about 0.3 e at most, in perchlorates, where our DFT code's match a calculation with all the electrons."}, "notes": ["Sites are numbered by element in the order of the structure's list, and are given only where an element's atoms differ by 0.05 e or more.", "A Bader charge is not an oxidation state: in a salt it's usually smaller, and in an alloy it also counts how the atoms share the space.", "Our own script averages the atoms' charges, and gives any maximum of the density on a bond between two like atoms of a non-metal or metalloid to those atoms.", "Electrons between the atoms, as in an electride, count as an atom's unless the density has a maximum there.", "The values leave out spin–orbit coupling.", "The remaining notes are on the crystal's structure and ground state.", "The magnetic orders were compared without spin–orbit coupling, which is strong on W, and can change which is lowest.", "r²SCAN+U can choose the wrong magnetic order, or give one to a crystal that really has none.", "With a U, an order of the d orbitals can distort a crystal far more than it really does."], "caution": "The crystal's structure or ground state is in some doubt; see the notes after the results.", "structure": {"cell": {"a": 7.872, "b": 7.859, "c": 15.708}, "sites": [["K", "8f", 0.2522, 0.2496, 0], ["Na", "8f", 0.2602, 0.2498, 0.2522], ["W", "2a", 0, 0, 0.1267], ["W", "2a", 0, 0, 0.3735], ["W", "2a", 0, 0, 0.6257], ["W", "2a", 0, 0, 0.8727], ["W", "2b", 0.5, 0, 0.1273], ["W", "2b", 0.5, 0, 0.6273], ["Mo", "2b", 0.5, 0, 0.3747], ["Mo", "2b", 0.5, 0, 0.8754], ["O", "2a", 0, 0, 0.0025], ["O", "2a", 0, 0, 0.2466], ["O", "2a", 0, 0, 0.5039], ["O", "2a", 0, 0, 0.7495], ["O", "2b", 0.5, 0, 0.0073], ["O", "2b", 0.5, 0, 0.2465], ["O", "2b", 0.5, 0, 0.5081], ["O", "2b", 0.5, 0, 0.7459], ["O", "4c", 0.2377, 0, 0.3727], ["O", "4c", 0.2385, 0, 0.8733], ["O", "4c", 0.2439, 0, 0.6289], ["O", "4c", 0.2522, 0, 0.128], ["O", "4d", 0, 0.2454, 0.8728], ["O", "4d", 0, 0.2462, 0.6273], ["O", "4e", 0.5, 0.2461, 0.1291], ["O", "4e", 0.5, 0.2497, 0.8728]], "relaxed_in": "r²SCAN+U (U = 3 eV on W and 2.7 eV on Mo)", "starting_structure": "a calculated one from the Materials Project"}, "values": {"mean_charges_e": {"K": 0.84, "Na": 0.91, "W": 3.01, "Mo": 2.33, "O": -1.24}, "charges_of_unlike_sites_e": {"W1": 2.9, "W2": 2.9, "W3": 3.1, "W4": 3.1, "W5": 3.13, "W6": 2.92}, "mean_basin_volumes_Å3": {"K": 15.2, "Na": 8.7, "W": 9.1, "Mo": 10.5, "O": 13.1}}, "ground_state": {"method": "r²SCAN+U", "program": "our DFT code", "energy_above_hull_meV_per_atom": 31, "magnetic_order": "ferrimagnetic", "kind_of_order_is_decided_in_this_method": false}, "notes_on_the_results": {"notes": ["The remaining notes are on the crystal's structure and ground state.", "The crystal's structure is within 0.1 Å of space group Pmm2.", "The crystal's relaxation began in space group Pmm2 with 20 atoms in the primitive cell, and didn't keep that symmetry.", "The magnetic order is undecided, since an order that lay near or below parallel spins in rougher runs has no final run on this structure.", "The crystal comes out as a metal with its U, which suits insulators: a U favours moments, and an order of charges or orbitals that would open a gap can be missed."]}, "run_times": {"this_property": ["Our DFT code, r²SCAN+U single point with Bader charges (40 atoms, 200 k-points, spin-polarised): 4.2 min on 16 vCPUs (Intel Xeon)."]}}